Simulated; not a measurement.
{"material": "bilayer GeTe", "family": "bilayers of layered halides, oxides and other crystals", "design": {"layer": "GeTe"}, "joint": "bilayer GeTe", "method": "Two layers in vacuum, at 0 K, with their atoms and lattice relaxed in r²SCAN+rVV10 (PAW, 500 eV, and 700 eV for the lattice). They are also pressed up to 1.2 Å closer and relaxed again, and the lower minimum is kept. Stiffnesses are those between the layers' centres of mass, with each plane of atoms free to move as a whole, and that for shear is the mean of two directions. The parted layers keep the joint's lattice. Where a crystal has two unlike gaps that alternate, only one is calculated. Band gaps are found on a k-mesh, where any spin–orbit shift is r²SCAN's, and any shift to HSE06 is interpolated from a mesh that may be coarser. Energies and forces have no spin–orbit coupling or dipole correction. No other stacking, magnetic order or charge-density wave is sought.", "check_against_measurements": {"summary": "The gap was compared with those of 43 bulk crystals (Crystallography Open Database), 36 of them with halogens outermost. On the 40 that gave a value it was 0.02 Å too wide on average, and 0.11 Å off in a change between two of them, against 1.0 Å for predicting none. Only three had gaps under 2 Å, which came out about 0.16 Å too narrow, and without them the error is 0.09 Å against 0.46. All but one had at most 8 atoms in a layer's cell, as only half of the list does. The comparison leaves out hydroxides, which are unchecked, and five layers with pnictogens outermost that had been compared earlier, one of which was 1.1 Å wider than its bulk crystal. The stiffnesses were compared with 13 crystals' each, nearly all from a bulk crystal's elastic constants or vibrations, which needn't be a bilayer's. A change in the shear stiffness was off by a factor of 2.3, against 2.7 for predicting none, and one in the normal stiffness by a factor of 2.6, which is no better than predicting none. Without that same pnictogen the factors are 1.5 and 1.9. The work of separation is unchecked.", "properties": {"gap between the layers": {"bar": "met", "least_change_taken_as_resolved": "0.35 Å"}}, "failed": {"normal stiffness": "an error in a change of 0.96 in the logarithm, against a bar of 0.25 and 0.88 for predicting no change"}}, "start": "The layers began as they lie in a library's structure of the crystal, in space group 160, which a learned potential had relaxed. Their gap began at 2.24 Å. Once relaxed, they were pressed 1.2 Å closer and relaxed again, which led to the same energy, within 0.002 J/m².", "spins": "The calculation has no spin polarisation.", "k_mesh": [16, 16], "values": {"normal_stiffness_GPa_per_nm": 48.8, "breathing_mode_per_cm": 33.9, "breathing_mode_share_of_rigid_motion": 1.0, "shear_stiffness_GPa_per_nm": 71.8, "shear_modes_per_cm": [41.2, 41.2], "gap_between_outermost_nuclei_angstrom": 2.427, "nearest_atoms": "Te–Ge", "nearest_distance_angstrom": 3.36, "work_of_separation_J_per_m2": 0.318, "rigid_pull_angstrom_and_J_per_m2": [[-0.3625, 0.0626], [-0.1825, 0.0118], [-0.0025, 0.0], [0.1775, 0.0063], [0.3575, 0.0201], [0.5375, 0.0373], [0.7175, 0.0561], [0.8975, 0.076], [1.0775, 0.0964]], "one_layer_as_it_lies_in_the_joint": {"method": "HSE06 plus r²SCAN's spin–orbit shift", "band_gap_eV": 2.33}, "bilayer": {"method": "HSE06 plus r²SCAN's spin–orbit shift", "band_gap_eV": 0.59}}, "structure_before_relaxing": {"lattice_angstrom": [[4.189, 0.0, 0.0], [-2.0945, 3.6278, 0.0], [0.0, 0.0, 19.44]], "symbols": ["Ge", "Te", "Ge", "Te"], "positions_angstrom": [[0.0, 0.0, 7.162], [0.0, 2.419, 8.599], [2.094, 1.209, 10.841], [0.0, 0.0, 12.278]], "layer": [0, 0, 1, 1]}, "structure": {"lattice_angstrom": [[4.0123, 0.0, 0.0], [-2.0061, 3.4747, 0.0], [0.0, 0.0, 19.44]], "symbols": ["Ge", "Te", "Ge", "Te"], "positions_angstrom": [[0.0, 0.0, 7.021], [0.0, 2.316, 8.526], [2.006, 1.158, 10.953], [0.0, 0.0, 12.422]], "layer": [0, 0, 1, 1]}, "run_times": ["r²SCAN+rVV10 relaxation of the lattice in the DFT code, 2 runs (4 atoms): 147 to 195 s each on 4 vCPUs (AMD EPYC).", "r²SCAN+rVV10 relaxation, 3 runs (2 to 4 atoms): 15 to 45 s each on 4 vCPUs (AMD EPYC).", "r²SCAN+rVV10 single points, 6 runs (4 atoms): 34 to 324 s each on 4 vCPUs (AMD EPYC).", "r²SCAN+rVV10 band edges, 4 runs (2 to 4 atoms): 4 to 13 s each on 16 vCPUs (AMD EPYC, Intel Xeon).", "r²SCAN spin–orbit band edges, 2 runs (2 to 4 atoms): 8 to 17 s each on 16 vCPUs (AMD EPYC).", "HSE06 band edges, 2 runs (2 to 4 atoms): 8 to 22 s each on 16 vCPUs (AMD EPYC)."]}